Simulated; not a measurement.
{"formula": "CuIn2AsS2", "space_group": "I-4m2", "property": "surface energy and work function", "of": {"face": "(1 0 1)", "terminations": ["As, with In at 0.38 Å beneath it as cut", "Cu, with S at 0.27 Å beneath it as cut"]}, "method": {"name": "r²SCAN on a slab", "program": "dft", "known_error": "In our r²SCAN tests, work functions were 0.2 eV too low on average and up to 0.7 (37 faces of 16 crystals), and five elements' mean surface energies within 21% of measurement; compounds' are untested."}, "notes": ["The surface stress is rough: in our test on one face of a metal, it went from 0.8 to 1.9 N/m with the mesh and the thickness.", "The cut breaks 2.8 Cu–S (2.34 Å), 2.8 In–As (2.60 Å) and 2.8 In–S (2.52 Å) bonds per nm², for the two new faces together.", "The slab's two sides differ, so its energy and stress are their means, and any pair of numbers is in the order of the terminations.", "The slab is bare and stoichiometric. A learned potential (PET-OMat) chose its cut and starting positions, from which r²SCAN relaxed it, with its middle held. A reconstruction may have been missed, and no other thickness was tried.", "The remaining notes are on the crystal's structure and ground state.", "r²SCAN puts Cu's and Ag's filled d levels too high, so such a compound's gap is typically 0.6 to 1.1 eV too narrow, and can close."], "values": {"mean_surface_energy_J_per_m2": 0.57, "work_function_eV": [5.19, 4.32], "mean_tensile_surface_stress_averaged_over_directions_N_per_m": 0.2, "outer_atoms_move_out_from_slab_middle_A": [{"As": 0.39}, {"Cu": -0.49}]}, "structure": {"cell": {"a": 4.098, "c": 16.815}, "sites": [["Cu", "2a", 0, 0, 0], ["In", "4e", 0, 0, 0.345], ["As", "2c", 0, 0.5, 0.25], ["S", "4f", 0, 0.5, 0.5676]], "relaxed_in": "r²SCAN", "starting_structure": "a calculated one, made by putting other elements into a structure from the Materials Project or the Crystallography Open Database and relaxing it with the learned potential PET-OMat", "slab": {"atoms": 24, "thickness_A": 15.9, "surface_cell": {"a": 4.1, "b": 8.89, "gamma": 103.3}}}, "ground_state": {"method": "r²SCAN", "program": "dft", "energy_above_hull_meV_per_atom": 34, "magnetic_order": "none"}, "notes_on_the_results": {"notes": ["Another cut of this face gives 0.57 J/m², as the mean of its two sides."]}, "run_times": {"this_property": ["The learned potential PET-OMat, first guess at the structure, which DFT may not use (6 atoms): 12 s on 4 vCPUs (AMD EPYC).", "The learned potential PET-OMat, screening and relaxations of candidate slabs, 3 runs (at most 112 atoms): from 78 s (1 face) to 4.0 min (13 faces) on 16 vCPUs (AMD EPYC), summing to 6.7 min.", "r²SCAN relaxation in a fixed cell (24 atoms, 49 k-points, cell with vacuum, 4 steps): 98 s on 4 vCPUs (Intel Xeon 6975P-C).", "r²SCAN relaxation in a fixed cell, 3 runs (cell with vacuum): from 54 s (24 atoms, 45 k-points, 5 steps) to 8.9 min (60 atoms, 20 k-points, 6 steps) on 16 vCPUs, summing to 11 min.", "r²SCAN single point, 6 runs: from 18 s (24 atoms, 100 k-points, cell with vacuum) to 5.6 min (60 atoms, 42 k-points, cell with vacuum) on 16 vCPUs, summing to 12 min.", "r²SCAN single point (6 atoms, 1,666 k-points): 3.0 min on 4 vCPUs (Intel Xeon).", "r²SCAN single point with band energies (24 atoms, 100 k-points, bands at 17 k-points, cell with vacuum): 3.5 min on 4 vCPUs (Intel Xeon Platinum 8488C).", "r²SCAN single point with band energies (24 atoms, 98 k-points, bands at 32 k-points, cell with vacuum): 2.7 min on 16 vCPUs (Intel Xeon).", "Together these used 9.4 vCPU-hours.", "These runs were for 4 cuts of its faces together."]}}